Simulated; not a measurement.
{"formula": "Rb2La2US6", "space_group": "C2/m", "property": "electric field gradients and quadrupole couplings", "method": {"name": "r²SCAN+rVV10", "program": "dft", "known_error": "In our tests on 74 crystals, none a known magnet or with a U, 83 quadrupole couplings lay typically 10% from the measured ones, but small ones can be far off, and in four salts with nearly degenerate d orbitals Fe's Mössbauer splittings were mostly 1.6 to 3 times too large."}, "notes": ["The gradients are for atoms at rest. Vzz is the tensor's principal value of largest size. A coupling is the size of eQVzz/h, for the isotope's tabulated quadrupole moment Q (Stone, IAEA, INDC(NDS)-0833, 2021). A site's number counts its element's sites in the structure's order.", "Spin–orbit coupling is left out, which can move the gradients at and beside U. In our tests it moved some heavy elements' by next to nothing, and Bi's in Bi₂Se₃ by over half.", "The remaining notes are on the crystal's structure and ground state.", "A partly filled 5f shell has several states in r²SCAN, and a calculation can end in one that is up to 0.1 eV per atom above the lowest, with another gap and another ranking of the magnetic orders.", "The ground state's moments on uranium are the spins alone, without the orbital moments that spin–orbit coupling brings. The real moments on uranium, and their order, may be quite different, or they may vanish.", "r²SCAN puts the filled 5f levels of uranium too high and the empty ones too low, so the real gap may be much wider than r²SCAN's.", "With spin–orbit coupling a gap in r²SCAN+rVV10 is usually too narrow, so it needn't be nearer the real one than the gap without.", "r²SCAN+rVV10 can choose the wrong magnetic order, or give one to a crystal that really has none."], "caution": "Some of these results are doubtful; see the notes after them.", "values": {"sites": {"Rb": {"Vzz_1e21_V_per_m2": -4.28, "asymmetry": 0.12, "isotope": "87Rb", "quadrupole_coupling_size_MHz": 13.8, "highest_NQR_line_MHz": 6.92}, "La": {"Vzz_1e21_V_per_m2": 8.34, "asymmetry": 0.02, "Vzz_axis": "at 62° to its shortest bond (to S)", "isotope": "139La", "quadrupole_coupling_size_MHz": 41.5, "highest_NQR_line_MHz": 8.9}, "U": {"Vzz_1e21_V_per_m2": null}, "S1": {"Vzz_1e21_V_per_m2": -0.49, "asymmetry": 0.87, "isotope": "33S", "quadrupole_coupling_size_MHz": 0.827, "highest_NQR_line_MHz": 0.463}, "S2": {"Vzz_1e21_V_per_m2": 0.85, "asymmetry": 0.73, "isotope": "33S", "quadrupole_coupling_size_MHz": 1.43, "highest_NQR_line_MHz": 0.774}}}, "structure": {"cell": {"a": 7.316, "b": 12.582, "c": 8.055, "beta": 107.8}, "sites": [["Rb", "4g", 0, 0.1702, 0], ["La", "4h", 0, 0.3342, 0.5], ["U", "2c", 0, 0, 0.5], ["S", "4i", 0.247, 0, 0.3086], ["S", "8j", 0.2218, 0.1602, 0.6915]], "relaxed_in": "r²SCAN+rVV10", "starting_structure": "a calculated one from the Alexandria database"}, "ground_state": {"method": "r²SCAN+rVV10", "program": "dft", "energy_above_hull_meV_per_atom": 46, "magnetic_order": "antiferromagnetic"}, "notes_on_the_results": {"notes": ["In 10²¹ V/m², Vzz comes out as +10.2 (asymmetry 0.62) at U. That isn't given as a value, since the f shell may be partly filled, and this calculation can't be relied on for which of its orbitals are filled.", "The gradients are those of the magnetic state, whose order, uneven filling of the orbitals or slight distortion can give a site a gradient or an asymmetry that the structure's symmetry forbids. Where it makes a site's atoms differ, the largest is given. Vzz runs from −0.62 to +0.85 at S2. An NQR line leaves out the hyperfine field of that order, which would split it.", "Where the asymmetry is near 1, Vzz's sign and axis say little.", "The remaining notes are on the crystal's structure and ground state.", "In its magnetic order, a distortion strains the crystal by up to 0.2%, which is averaged out in the structure that is given."]}, "run_times": {"this_property": ["r²SCAN+rVV10 single point with electric field gradients (22 atoms, 72 k-points, spin-polarised): 16 min on 16 vCPUs (Intel Xeon)."]}}